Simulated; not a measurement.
{"property": "capture of carriers at a defect's level", "host": "monoclinic HfO₂", "formula": "HfO2", "space_group": "P2_1/c", "defect": "Na on a site of Hf", "symbol": "Na_Hf", "level": "(+2/+1)", "series": ["Capture at the levels of Na_Hf in monoclinic HfO₂", "Capture at the (+2/+1) level of Na_Hf in monoclinic HfO₂, alone and with a neighbouring defect", "Capture at the (+2/+1) level of defects on a site of Hf in monoclinic HfO₂", "Capture at the (+2/+1) level of Na on a cation's site, in several hosts"], "method": "Every value is calculated by DFT, and not measured, in our plane-wave PAW DFT code. Each is under its method's name: the screened hybrid HSE06; DD-r²SCAN, which is r²SCAN with a share of 1/ε∞ = 0.22 of unscreened exact exchange; the middle-range hybrid HISS; or plain r²SCAN, whose gap is too narrow. The cell has 144 sites, on r²SCAN's lattice, with one mean-value k-point and smooth cutoffs centred on 510 eV (HSE06 and HISS) and 540 eV (DD-r²SCAN and r²SCAN). Each charge's start came from a search of many sites, shapes and spins in r²SCAN and HSE06. HSE06 relaxed those starts. To find two states that a downhill path joins, one charge's structure is then given the other charge and relaxed. Each method relaxed both states at those spins, and followed each along the line through the minima, with closed shells kept unpolarised. Lower electronic states were searched for at both minima's structures, and not at the other points. The points take a looser SCF tolerance than the default, which moved a test's energy by under 0.2 meV. Where the carrier leaves its orbital on the defect, the difference of the two curves is extended as a straight line. Levels have Kumagai and Oba's correction (Phys. Rev. B 89, 195205), and count from that method's own band edges. The ions beyond the cell are added, as a second vibration that a point charge displaces, to the relaxation energies, Huang–Rhys factors, light, barriers and cross-sections. Cross-sections follow Alkauskas, Yan and Van de Walle (Phys. Rev. B 90, 075202), on each method's anharmonic curves. All take HSE06's electron–phonon coupling with the bands within 26 meV of the edge, uncorrected for the cell's charge, and a point charge's Sommerfeld factor at HSE06's harmonic mean mass. That analysis is by our own code. There is no spin–orbit coupling, dispersion term, vibrational entropy or narrowing of the gap by vibrations.", "lab_check": {"result": "This kind missed most of the marks that were set before it was compared with measurements. Only its levels passed. The figures are HSE06's, mostly for Si, Ge and GaN, and no gate oxide or silicon nitride was checked.", "levels": "Passed in HSE06 and DD-r²SCAN, and missed in the other two. 55 of 57 were found, and missed by 0.13 eV on average (10% of the gap), and by up to 0.67. DD-r²SCAN's missed by 0.13, HISS's by 0.18 and r²SCAN's by 0.28. Differences within a host missed by 0.14 eV, which is 90% of their mean size, though those over 0.2 eV had the right sign in 93% of pairs. The only three in oxides (Ga₂O₃ and ZnO) were all about 0.4 eV too shallow (34 to 71% of their depth). HSE06's gaps of GaN and AlN are 8% too narrow, and the other hybrids' 5 to 16% too wide. Oxides' gaps may be further off.", "relaxation_energies": "Missed. 20 were too large by 0.17 eV on average (53% of the measured mean), as an offset and not a factor, and the other hybrids' were larger still. In GaN about 0.07 eV of that comes from how the measured ones are defined. Changes within a host were good to 28%, and those over 0.1 eV had the right sign in 96% of pairs. Ten phonon energies were 37% too low, largely as they leave out the ions beyond the cell.", "light": "Missed. All 16 energies were too low, by 0.45 eV on average (17%; DD-r²SCAN's missed by 12% and HISS's by 11%) and by up to 1.3 in ZnO, though changes over 0.2 eV within a host all had the right sign. Ten widths in GaN were within 11% on average, but their order was unreliable.", "cross_sections": "Missed badly. 30 of 44 got a value. The 16 that release under three times their relaxation energy were off by a median factor of 10, and by up to 10⁵. The other 14 were off by a median factor of about 6,000, and by up to 10¹⁰ or more, nearly all too low, as were all 7 at attractive centres.", "barriers": "Missed. The cross-sections' own had a value for only 11, which missed by 0.02 eV on average, or as much as their size. Of the 16 classical barriers on the curves, 8 were under 0.1 eV, and the rest were 0.12 to 2.3 eV. So a high barrier or a small cross-section here doesn't show that the real capture is slow."}, "known_error": "A random sample, of 69 levels of 25 defects, was repeated in HSE06 in a cell about twice as large, at one k-point. In gaps over 2 eV the levels moved by 0.3% of the gap on average, the relaxation energies by 1.5% of their mean and the barriers by 5% of theirs. In narrower gaps those were 1.3%, 7% and 27%, the last mostly in a few cases. Cross-sections typically moved under twofold, but at worst by over 10⁵ (in Ge). By the later, fuller set of those repeats, about one in nine distances between the minima, and one in seven Huang–Rhys factors, moved by 10% or more. Searching 26 crossings in all coordinates changed their barriers by about 20% of their mean, and lowered 5 by over 0.1 eV. In a small cell, VASP's HSE06 repeated 172 sums of the two relaxation energies to 0.3% of their mean in the wider gaps, and to 0.5% in the narrower. In one more it ended in another electronic state, and was 55% higher. A barrier that rests on an extended curve is rough. Searching 47 defects again, with three times the random moves, found a state that was over 0.1 eV lower at 5 of their 154 stable charges (3%), all in oxides.", "definitions": "Q is the mass-weighted distance along the straight line from the higher charge's minimum (x = 0) to the lower's (x = 1). A charge's relaxation energy is its energy at the other's structure above its own minimum. Its phonon energy is from the cell's curvature along Q about that minimum, and its Huang–Rhys factor counts the phonons in its relaxation. A barrier on the curves is the least classical energy at which the two states meet, with the carrier at its band's edge. Tunnelling or a crossing off the line can make a real activation energy far lower, and a repulsive centre's field adds to it. Marcus's is (released − λ)²/4λ, for the mean relaxation energy λ, where the two are within twofold. A capture is inverted if it releases more than the final charge's relaxation energy. Light's energies are vertical ones, between the level and that band's edge. They're given where they lie in the gap and both charges keep the carrier on the defect, and don't show that it glows. A width is at half height, for a Gaussian. It takes one vibration along the line for all those in the cell, and so is narrower than they would give wherever soft and stiff ones both take part. A cross-section is for direct capture by many phonons alone, into one final structure, and is the coefficient over √(3kT/m), with the density-of-states mass. It leaves out capture through excited or hydrogen-like states, other vibrations, Auger capture and light, so a real one can be far larger. The carrier is taken to be in its band, though many oxides trap holes by themselves. A host's atom between the sites, with an empty site beside it, has sometimes just swung aside by about 1 Å, with its bonds whole. A small v is a vacancy.", "notes_with_values_in_HSE06_unless_they_name_another_method": ["In this host HSE06 traps a hole with no defect, about 0.11 eV from its band's edge. So a defect binds one only by as much as its level is deeper than that.", "Some of these results are doubtful; see the notes after them."], "band_gap_eV": {"HSE06": 5.72, "DD-r²SCAN": 6.58, "HISS": 6.58, "r²SCAN": 4.59}, "level_above_valence_band_eV": {"HSE06": 0.42, "DD-r²SCAN": 0.85, "HISS": 0.87, "r²SCAN": -0.21}, "distance_between_the_minima_u½Å": {"HSE06": 3.37, "DD-r²SCAN": 3.5, "HISS": 3.57, "r²SCAN": 2.93}, "longest_move_of_an_atom_Å": {"HSE06": 0.2, "DD-r²SCAN": 0.21, "HISS": 0.18, "r²SCAN": 0.16}, "part_of_each_relaxation_energy_from_ions_beyond_the_cell_eV": 0.28, "states": [{"charge": 2, "net_spin_μB": 3, "structure_in_HSE06": "One Na lies 0.46 Å from a 7-fold site of Hf, with 7 O at 2.15 to 2.68 Å. Of the host's other atoms, these have drawn together: O–O from 2.83 to 1.30 Å. Of the host's other atoms, these have drawn apart: Hf–O from 2.04 to 2.91 Å and Hf–O from 2.14 to 2.79 Å.", "relaxation_is_a_rough_one_from_an_extended_curve_in": "HSE06, DD-r²SCAN, HISS and r²SCAN", "relaxation_energy_eV": {"HSE06": 1.05, "DD-r²SCAN": 1.16, "HISS": 1.35, "r²SCAN": 0.63}, "phonon_energy_meV": {"HSE06": 27, "DD-r²SCAN": 26, "HISS": 27, "r²SCAN": 21}, "Huang_Rhys_factor": {"HSE06": 32.0, "DD-r²SCAN": 38.0, "HISS": 43.0, "r²SCAN": 20.0}}, {"charge": 1, "net_spin_μB": 2, "structure_in_HSE06": "One Na lies 0.42 Å from a 7-fold site of Hf, with 7 O at 2.15 to 2.64 Å. Of the host's other atoms, these have drawn together: O–O from 2.83 to 1.30 Å. Of the host's other atoms, these have drawn apart: Hf–O from 2.04 to 2.89 Å and Hf–O from 2.14 to 2.79 Å.", "relaxation_energy_eV": {"HSE06": 1.58, "DD-r²SCAN": 1.48, "HISS": 1.5, "r²SCAN": 0.93}, "phonon_energy_meV": {"HSE06": 31, "DD-r²SCAN": 30, "HISS": 29, "r²SCAN": 30}, "Huang_Rhys_factor": {"HSE06": 45.0, "DD-r²SCAN": 44.0, "HISS": 45.0, "r²SCAN": 25.0}}], "electron_capture": {"reaction": "Na_Hf(+2) + e⁻ → Na_Hf(+1)", "centre": "attractive", "energy_released_eV": {"HSE06": 5.3, "DD-r²SCAN": 5.73, "HISS": 5.71, "r²SCAN": 4.8}, "barrier_rests_on_an_extended_curve_in": "HSE06, DD-r²SCAN, HISS and r²SCAN", "barrier_on_the_curves_eV": {"HSE06": "over 2.5", "DD-r²SCAN": "over 2.5", "HISS": "over 2.5", "r²SCAN": "over 2.5"}, "Marcus's_barrier_eV": {"HSE06": "over 2.5", "DD-r²SCAN": "over 2.5", "HISS": "over 2.5", "r²SCAN": "over 2.5"}, "emitted_light_eV": {"HSE06": 3.73, "DD-r²SCAN": 4.25, "HISS": 4.21, "r²SCAN": 3.87}, "its_width_at_0_K_eV": {"HSE06": 0.53, "DD-r²SCAN": 0.58, "HISS": 0.57, "r²SCAN": 0.42}, "doubts_on_the_cross_section": "In HSE06 the capture releases over three times its relaxation energy, where one vibration gives far too little, and other routes usually take over. An attractive centre often captures much faster through its hydrogen-like states.", "direct_multiphonon_cross_section_at_300_K_cm²": {"HSE06": "under 1e-24", "DD-r²SCAN": "under 1e-24", "HISS": "under 1e-24", "r²SCAN": "under 1e-24"}, "in_HSE06": {"coupling_eV_per_u½Å": 0.009, "coupling_taken_at": "Na_Hf(+2)", "Sommerfeld_factor_at_300_K": 21.0}}, "hole_capture": {"reaction": "Na_Hf(+1) + h⁺ → Na_Hf(+2)", "centre": "repulsive", "energy_released_eV": {"HSE06": 0.42, "DD-r²SCAN": 0.85, "HISS": 0.87, "r²SCAN": -0.21}, "barrier_rests_on_an_extended_curve_in": "DD-r²SCAN, HISS and r²SCAN", "barrier_on_the_curves_eV": {"DD-r²SCAN": 0.03, "HISS": 0.05}, "Marcus's_barrier_eV": {"HSE06": 0.15, "DD-r²SCAN": 0.04, "HISS": 0.06, "r²SCAN": 0.32}, "absorbed_light_that_frees_the_carrier_eV": {"HSE06": 1.99, "DD-r²SCAN": 2.33, "HISS": 2.37, "r²SCAN": 0.72}, "direct_multiphonon_cross_section_at_300_K_cm²": {"HSE06": 1e-18, "DD-r²SCAN": 5.3e-17, "HISS": 2e-17, "r²SCAN": 3.4e-22}, "its_range_among_the_hybrids_in_decades": 1.7, "in_HSE06": {"coupling_eV_per_u½Å": 0.046, "coupling_taken_at": "Na_Hf(+2)", "Sommerfeld_factor_at_300_K": 0.0014, "coefficient_at_300_K_cm³_per_s": 6.6e-12, "cross_section_cm²": {"150 K": 1.6e-20, "450 K": 7.3e-18}, "its_activation_energy_near_300_K_eV": 0.14}}, "agreement_between_methods": {"the_level_lies": {"in the gap's lower half": "HSE06, DD-r²SCAN and HISS", "outside the gap": "r²SCAN"}, "the_lower_barrier_on_the_curves_is": {"the hole's": "HSE06, DD-r²SCAN, HISS and r²SCAN"}, "the_electron's_capture_is": {"inverted": "HSE06, DD-r²SCAN, HISS and r²SCAN"}, "the_hole's_capture_is": {"not inverted": "HSE06, DD-r²SCAN, HISS and r²SCAN"}, "range_of_λ_among_the_hybrids_as_percent_of_its_mean": 8}, "atoms_in_HSE06": {"orbital_that_takes_the_carrier": "By Löwdin's projections at x = 0.5 and one k-point, which can make like atoms differ, it has 44% on O8 (mostly p) and 35% on O4 (mostly p), and 5% on the half of the atoms that is furthest from the defect.", "bonds_and_near_distances_that_change_most_Å_from_+2_to_+1": ["O4–O8 2.14 → 2.44", "O8–Hf4 2.162 → 2.008", "Hf2–O10 2.172 → 2.286", "Hf3–O4 2.196 → 2.087", "Hf1–O8 2.250 → 2.168", "Hf1–O9 2.099 → 2.174", "Hf4–O11 2.194 → 2.250"], "columns": "atom | place at x = 0, in Å from the defect's middle | move to x = 1, in Å | moments at x = 0 and 1, in μB | Bader charges likewise", "nearest_atoms": ["Na1 | 0.00 0.00 0.00 | 0.04 0.01 0.03 | 0.02 0.01 | 0.87 0.86", "O1 | 2.14 -0.06 0.09 | 0.04 -0.01 0.00 | 0.46 0.46 | -0.41 -0.41", "O2 | -0.78 -1.56 1.31 | 0.00 0.01 -0.01 | 0.01 0.00 | -1.38 -1.38", "O3 | -1.25 1.37 1.16 | 0.00 0.00 0.01 | 0.01 0.01 | -1.39 -1.40", "O4 | -0.51 -1.50 -1.54 | 0.19 0.03 0.05 | 0.42 0.00 | -1.12 -1.38", "O5 | -0.66 1.28 -1.71 | -0.03 -0.01 0.02 | 0.00 0.00 | -1.39 -1.39", "O6 | 1.95 1.12 -0.42 | 0.02 -0.02 -0.01 | 0.47 0.47 | -0.42 -0.42", "O7 | 1.16 0.79 2.28 | 0.01 0.01 -0.01 | 0.64 0.63 | -0.93 -0.94", "Hf1 | -1.84 -2.53 -0.28 | 0.05 0.06 -0.12 | 0.00 0.00 | 2.77 2.77", "Hf2 | -1.31 -0.20 -3.06 | -0.02 -0.12 0.09 | 0.00 0.00 | 2.78 2.77", "O8 | -2.50 -1.73 -2.28 | -0.11 -0.03 0.01 | 0.48 0.00 | -1.05 -1.35", "Hf3 | 0.84 -2.88 -2.58 | 0.00 0.04 0.03 | 0.01 0.00 | 2.78 2.78", "O9 | -1.14 -4.02 1.02 | 0.01 0.02 -0.03 | 0.00 0.00 | -1.40 -1.40", "O10 | -0.23 1.25 -4.28 | -0.01 -0.02 0.02 | 0.00 0.00 | -1.40 -1.40", "Hf4 | -4.27 -2.93 -2.59 | 0.03 0.04 0.01 | 0.03 0.00 | 2.77 2.77", "O11 | -5.37 -3.92 -4.21 | -0.01 0.00 -0.01 | 0.00 0.00 | -1.40 -1.40"]}, "curves_in_HSE06": {"columns": "x | Q in u½Å | the cell's energy in eV above its own minimum, of Na_Hf(+2) | of Na_Hf(+1). Brackets mark a point that the curve leaves out, as one charge's electrons are changing their state there or before it, and a dash one that wasn't obtained.", "points": ["-1.46 | -4.94 | 2.620 | –", "-1.10 | -3.72 | 1.419 | –", "-0.75 | -2.52 | 0.618 | –", "-0.39 | -1.31 | 0.158 | (1.510)", "0.00 | 0.00 | 0.000 | 1.292", "0.25 | 0.84 | 0.060 | 0.734", "0.50 | 1.69 | 0.227 | 0.327", "0.75 | 2.53 | 0.460 | 0.082", "1.00 | 3.37 | (0.581) | 0.000", "1.33 | 4.48 | (0.743) | 0.142", "1.67 | 5.63 | (1.194) | 0.605", "2.01 | 6.79 | (1.977) | 1.408", "2.37 | 7.99 | – | 2.610"]}, "host_crystal": {"primitive_cell_Å": ["5.1136 0.0000 -0.0068", "0.0000 5.1816 0.0000", "-0.8647 0.0000 5.2237"], "supercell_matrix": [[-1, 2, -1], [1, 2, 1], [2, -1, -1]], "nearest_image_Å": 12.4, "means_over_directions_in_r²SCAN": {"optical_permittivity": 4.55, "static_permittivity": 17.6, "mean_longitudinal_optical_phonon_meV": 83}, "masses_of_one_band_and_valley_in_HSE06": {"electron": {"density_of_states": 1.6, "harmonic_mean": 1.3}, "hole": {"density_of_states": 3.1, "harmonic_mean": 2.7}}}, "notes_on_the_results": {"notes_with_values_in_HSE06_unless_they_name_another_method": ["In the search for starts Na_Hf(+2) had another spin within 0.1 eV, so its spin is undecided.", "The search for starts, in HSE06 or r²SCAN, met a state well under its own lowest Na_Hf(+1), at this charge or another, in which the host had rearranged further or another defect had formed. That state wasn't taken as a start.", "In r²SCAN the level lies outside the gap, so one of the two charges would give up its carrier to a band.", "With no defect, this host traps two holes in HSE06 as an O–O bond, and this level is little deeper than that, if at all. "]}, "run_times": ["HSE06 relaxation and search for lower electronic states in our DFT code, 3 runs (144 atoms): 48 to 61 s each on one H200.", "HSE06 in our DFT code: both charges' relaxations, the points of both curves, and the searches for lower electronic states (144 atoms): 381 s on one H200.", "HSE06 relaxation of the perfect supercell, and band edges in the primitive cell, in our DFT code (144 atoms): 19 s on one H200.", "HSE06 electron–phonon couplings with the band edges in our DFT code (144 atoms): 128 s on one H200.", "DD-r²SCAN in our DFT code: both charges' relaxations, the points of both curves, and the searches for lower electronic states (144 atoms): 457 s on one H200.", "DD-r²SCAN relaxation of the perfect supercell, and band edges in the primitive cell, in our DFT code (144 atoms): 17 s on one H200.", "HISS in our DFT code: both charges' relaxations, the points of both curves, and the searches for lower electronic states (144 atoms): 495 s on one H100.", "HISS relaxation of the perfect supercell, and band edges in the primitive cell, in our DFT code (144 atoms): 49 s on one H200.", "r²SCAN in our DFT code: both charges' relaxations, the points of both curves, and the searches for lower electronic states (144 atoms): 1,455 s on 32 vCPUs (AMD EPYC).", "r²SCAN relaxation of the perfect supercell, and band edges in the primitive cell, in our DFT code (144 atoms): 20 s on 32 vCPUs (AMD EPYC)."]}